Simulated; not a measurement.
{"formula": "AuRhS2", "space_group": "R-3m", "property": "lattice thermal conductivity", "of": {"temperature_K": 600}, "method": {"name": "the phonons' Boltzmann equation with three-phonon, four-phonon and isotope scattering, and wave-like tunnelling between branches, on forces from r²SCAN", "program": "The DFT code, phono3py 4.13 and FourPhonon 1.3, with our own scripts for the force constants", "known_error": "In our test of r²SCAN near 300 K on 44 crystals that are bonded in three dimensions, it lay typically 13% above single crystals' measured values and 50% above polycrystals', and one in ten was off by a factor of 2."}, "notes": ["The conductivity is a mean over directions, for the perfect lattice as it is at 0 K, whether or not that survives to this temperature.", "The force constants were fitted to the forces in 108 randomly displaced supercells, with Born charges found by perturbation theory with r²SCAN.", "The strongest bonds set the cubic forces' share, which says little of a loosely held atom.", "The carriers' medians are weighted by the heat that each mode carries, and that of the free path needn't be the product of the other two. These medians follow whichever modes still carry the heat, so more scattering can raise them.", "Branches are counted from the lowest at each wavevector.", "The phonons' mesh has 3,969 wavevectors, and a listed mode's share of the heat is that of all its equivalent wavevectors together. The modes nearest Γ also stand for the longer waves that the mesh misses, so their shares, and those of the lowest frequencies, depend on the mesh. The four-phonon rates are sampled at random, so the lifetime and share of a mode that is scattered mostly that way can be far off.", "The grains' walls are taken to scatter every phonon. The values by axis within one grain include tunnelling.", "The crystal is taken as perfectly ordered, and any mixing of its elements on one kind of site, as in a solid solution, would usually lower the conductivity, and greatly if their masses differ widely.", "Wavevectors q are in the reciprocal axes of the conventional cell.", "The values leave out spin–orbit coupling."], "caution": "Some of these results are doubtful; see the notes after them.", "structure": {"cell": {"a": 3.548, "c": 20.897}, "sites": [["Au", "3a", 0, 0, 0], ["Rh", "3b", 0, 0, 0.5], ["S", "6c", 0, 0, 0.1099]], "relaxed_in": "r²SCAN", "starting_structure": "a calculated one from the Open Quantum Materials Database"}, "values": {"conductivity_W_per_m_K": 12, "conductivity_by_axis_W_per_m_K": {"a": 12, "b": 12, "c": 12}, "isotopically_pure_conductivity_W_per_m_K": 12, "conductivity_in_100_nm_grains_W_per_m_K": 7.5, "conductivity_by_axis_within_one_100_nm_grain_W_per_m_K": {"a": 8.1, "b": 8.1, "c": 6.4}, "frequency_below_which_heat_is_carried_in_100_nm_grains_cm-1": {"50%": 105, "90%": 195}, "percent_of_heat_by_the_lowest_three_branches_in_100_nm_grains": 41, "lattice_thermal_diffusivity_mm2_per_s": 5.8, "isochoric_heat_capacity_MJ_per_m3_K": 2.11, "heat_carriers": {"median_free_path_nm": 34, "median_speed_km_per_s": 2.8, "median_lifetime_ps": 12, "percent_of_heat_capacity_that_carries_half_the_heat": 2.8}, "frequency_below_which_heat_is_carried_cm-1": {"50%": 80, "90%": 177}, "percent_of_heat_by_frequency_cm-1": {"0 to 25": 16, "25 to 50": 23, "50 to 75": 9, "75 to 100": 15, "100 to 125": 10, "125 to 150": 9, "150 to 175": 8, "175 to 200": 4, "200 to 225": 3, "over 225": 3}, "percent_of_heat_by_branch": {"1": 14, "2": 11, "3": 31, "4": 20, "5": 15, "6": 6, "7 to 12": 2}, "modes_that_carry_the_most_heat": [{"branch": 3, "at": "q = (0, 1/21, 1/3)", "equivalent_wavevectors": 6, "frequency_cm-1": 38, "speed_km_per_s": 5.6, "lifetime_ps": 83, "percent_of_heat": 2.8}, {"branch": 3, "at": "q = (1/21, 0, 0)", "equivalent_wavevectors": 6, "frequency_cm-1": 21, "speed_km_per_s": 3.8, "lifetime_ps": 160, "percent_of_heat": 2.8}, {"branch": 3, "at": "q = (1/21, 0, 1/3)", "equivalent_wavevectors": 6, "frequency_cm-1": 37, "speed_km_per_s": 5.7, "lifetime_ps": 78, "percent_of_heat": 2.7}, {"branch": 1, "at": "q = (1/21, 0, 0)", "equivalent_wavevectors": 6, "frequency_cm-1": 9, "speed_km_per_s": 1.8, "lifetime_ps": 700, "percent_of_heat": 2.6}, {"branch": 3, "at": "q = (0, 0, 1/3)", "equivalent_wavevectors": 2, "frequency_cm-1": 34, "speed_km_per_s": 6.2, "lifetime_ps": 130, "percent_of_heat": 2.2}, {"branch": 2, "at": "q = (1/21, 0, 0)", "equivalent_wavevectors": 6, "frequency_cm-1": 12, "speed_km_per_s": 2.3, "lifetime_ps": 330, "percent_of_heat": 2.0}, {"branch": 1, "at": "q = (1/21, 0, 1/3)", "equivalent_wavevectors": 6, "frequency_cm-1": 16, "speed_km_per_s": 2.3, "lifetime_ps": 300, "percent_of_heat": 1.6}, {"branch": 3, "at": "q = (1/21, 1/21, 1/3)", "equivalent_wavevectors": 12, "frequency_cm-1": 44, "speed_km_per_s": 4.5, "lifetime_ps": 46, "percent_of_heat": 1.6}], "heat_capacity_weighted_anharmonic_linewidth_percent_of_frequency": 2.2, "that_linewidth_without_four_phonon_scattering_percent": 0.7, "cubic_forces_at_classical_thermal_displacements_percent_of_harmonic": 20, "four_phonon_percent_of_heat_carrying_phonons_scattering": 27, "tunnelling_percent_of_conductivity": 0}, "ground_state": {"method": "r²SCAN", "program": "dft", "energy_above_hull_meV_per_atom": 0, "magnetic_order": "none"}, "notes_on_the_results": {"notes": ["The conductivity would be 88% higher without four-phonon scattering, and unchanged in the relaxation-time approximation. The rise without four-phonon scattering is more than those collisions' share suggests, partly since it rests on modes with little other scattering, which are sampled coarsely.", "Our own correction for the longest sound waves, which phono3py's mesh samples poorly, gives 8% of the conductivity.", "By the fitted force constants, the lowest optical mode at Γ is 83 cm⁻¹, moving the atoms mostly perpendicular to c, with 45% of its kinetic energy on Au, 40% on Rh and 14% on S; and the lowest mode of the waves that double the cell, at q = (0, 1/2, 1), is 20 cm⁻¹, moving the atoms mostly perpendicular to c, with 98% of its kinetic energy on Au. Under 40 cm⁻¹ the fit can be off by tens of cm⁻¹, and can hide a weak instability. A mode can be low because its atoms are heavy, so these shares needn't show which atom is held most loosely.", "A separate calculation of its harmonic spectrum, by frozen waves, found no imaginary mode at its own wavevectors.", "The remaining notes are on the crystal's structure and ground state.", "At its size, the gap in r²SCAN is typically 20 to 40% too narrow, by our tests, and can be under half the real one."]}, "run_times": {"this_property": ["Drawing of randomly displaced supercells: 1 s on 4 vCPUs (AMD EPYC).", "r²SCAN single point, 106 runs: from 7 s (16 atoms, 18 k-points) to 28 s (28 atoms, 18 k-points) on 4 vCPUs (AMD EPYC), summing to 31 min.", "r²SCAN single point, 6 runs: from 9 s (28 atoms, 20 k-points) to 17 s (32 atoms, 24 k-points) on 16 vCPUs (AMD EPYC), summing to 78 s.", "r²SCAN DFPT permittivity and Born charges with their ground state (4 atoms, 338 k-points, further k-points of its own for the field's response): 35 s on 4 vCPUs (AMD EPYC).", "phono3py and FourPhonon, phonon Boltzmann transport with three-phonon scattering and randomly sampled four-phonon processes, after a fit of force constants to given forces (4 atoms, 3,969 three-phonon q-points): 4.6 min on 16 vCPUs (AMD EPYC).", "Together these used 3.7 vCPU-hours."]}}